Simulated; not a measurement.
{"material": "MoSi₂N₄ on Mo₀.₇₅W₀.₂₅Te₂", "family": "stacked monolayers of unlike semiconductors", "design": {"first": "Mo0.75W0.25Te2", "second": "MoSi2N4"}, "what": "The band offsets of one monolayer on another. The barrier for an electron is the second sheet's conduction edge less the first's, and for a hole the first's valence edge less the second's. Where a sheet's two faces are of different elements, the one named last faces the other sheet. A polar sheet's free structure may be given either way up. No sheet's stability was tested. Structures are Cartesian, in Å.", "method": "Each free sheet is relaxed in r²SCAN+rVV10 within its structure type, after a rough relaxation in PBEsol. Its band edges against the vacuum are HSE06's, with r²SCAN's shift by spin–orbit coupling. A slightly strained common cell, relaxed in r²SCAN+rVV10, adds the dipole that joining makes. It stands for a twisted or incommensurate stack, on which the spacing and binding depend. The sheets' mixing of states and screening of each other are left out, as are excitons, and an alloy is one ordered cell. All is in VASP, without spin polarisation.", "check_against_measurements": {"summary": "No barrier for electrons was scored against a measurement in this family. Five between dichalcogenides of Mo, W or Pt were missed by 0.07 eV on average (Baranowski 2017, Li 2021, Catanzaro 2023, Zhao 2024, Zhang 2025). The one that was found for another sheet, from MoS₂ into BN, is converted from two measurements for holes that disagree (Xing 2020, Huberich 2026), and the calculation is 1.3 eV under their mean. The barrier for holes failed its check, mostly through doubtful measurements that it missed by up to 2.8 eV, as from WSe₂ into SnS₂ (Zribi 2019). It was 0.4 to 0.5 eV too small into BN from three dichalcogenides (Ulstrup 2019, Sushko 2020, Magorrian 2022), and 0.4 too large from MoSe₂ into PbI₂ (Xiao 2020). From WS₂ into GaS it is 0.97 eV, against 0.58 for stoichiometric GaS and 0.92 for a sulphur-poor film (Lu 2021). The least change below is a guess from those misses. No binding energy was checked.", "properties": {"barrier for electrons": {"bar": "unchecked", "least_change_taken_as_resolved": "0.6 eV"}}, "failed": {"barrier for holes": "an error in a change of 1.12 eV, against a bar of 0.35 and 1.07 for predicting no change, mostly through three doubtful measurements among nine"}}, "warnings": ["The telluride alloy is in its prismatic form. Grown crystals with over about 8% of W are distorted semimetals instead (Rhodes et al., arXiv:1610.02480)."], "caution": "Some of these results are doubtful; see the notes after them.", "first": {"name": "Mo0.75W0.25Te2", "formula": "Mo3WTe8", "structure_type": "trigonal prisms, with the metals ordered in a 2×2 cell", "edges_against_the_facing_vacuum_eV": {"r2SCAN": {"valence": -4.986, "conduction": -3.826}, "HSE06": {"valence": -5.167, "conduction": -3.675}, "HSE06_with_spin_orbit_shift": {"valence": -5.002, "conduction": -3.675}}, "edges_in_this_cell's_zone": ["K", "K"], "gap_eV": 1.328, "least_direct_gap_eV": 1.328, "vacuum_rise_from_far_to_facing_side_eV": 0.0, "before_relaxing": {"symbols": ["Te", "Mo", "Te", "Te", "Mo", "Te", "Te", "Mo", "Te", "Te", "W", "Te"], "cell": [[7.1788, 0.0, 0.0], [-3.5894, 6.217023, 0.0], [0.0, 0.0, 17.58497]], "positions": [[0.0, 2.072341, 7.0], [0.0, 0.0, 8.792485], [0.0, 2.072341, 10.58497], [-1.7947, 5.180853, 7.0], [-1.7947, 3.108512, 8.792485], [-1.7947, 5.180853, 10.58497], [3.5894, 2.072341, 7.0], [3.5894, 0.0, 8.792485], [3.5894, 2.072341, 10.58497], [1.7947, 5.180853, 7.0], [1.7947, 3.108512, 8.792485], [1.7947, 5.180853, 10.58497]]}, "relaxed": {"symbols": ["Te", "Mo", "Te", "Te", "Mo", "Te", "Te", "Mo", "Te", "Te", "W", "Te"], "cell": [[7.085791, 0.0, 0.0], [-3.542896, 6.136475, 0.0], [0.0, 0.0, 17.594649]], "positions": [[-0.000804, 2.045028, 7.001864], [-3.540286, 6.134969, 8.797324], [-0.000804, 2.045028, 10.592785], [-1.771448, 5.113729, 7.0], [-1.771448, 3.071251, 8.797324], [-1.771448, 5.113729, 10.594649], [3.543699, 2.045028, 7.001864], [-0.00261, 6.134969, 8.797324], [3.543699, 2.045028, 10.592785], [1.771448, 5.114657, 7.001864], [1.771448, 3.068238, 8.797324], [1.771448, 5.114657, 10.592785]]}}, "second": {"name": "MoSi2N4", "formula": "MoSi2N4", "structure_type": "seven planes, like MoSi₂N₄", "edges_against_the_facing_vacuum_eV": {"r2SCAN": {"valence": -5.444, "conduction": -3.516}, "HSE06": {"valence": -5.892, "conduction": -3.493}, "HSE06_with_spin_orbit_shift": {"valence": -5.893, "conduction": -3.497}}, "edges_in_this_cell's_zone": ["Γ", "K"], "gap_eV": 2.396, "least_direct_gap_eV": 2.538, "vacuum_rise_from_far_to_facing_side_eV": -0.0, "before_relaxing": {"symbols": ["N", "Si", "N", "Mo", "N", "Si", "N"], "cell": [[2.9484, 0.0, 0.0], [-1.4742, 2.553389, 0.0], [0.0, 0.0, 21.283563]], "positions": [[1.4742, 0.85113, 7.0], [0.0, 1.70226, 7.643982], [0.0, 1.70226, 9.463982], [0.0, 0.0, 10.641782], [0.0, 1.70226, 11.819581], [0.0, 1.70226, 13.639581], [1.4742, 0.85113, 14.283563]]}, "relaxed": {"symbols": ["N", "Si", "N", "Mo", "N", "Si", "N"], "cell": [[2.891217, 0.0, 0.0], [-1.445609, 2.503867, 0.0], [0.0, 0.0, 20.957404]], "positions": [[1.445609, 0.834622, 7.0], [0.0, 1.669245, 7.495911], [0.0, 1.669245, 9.231317], [0.0, -0.0, 10.478702], [0.0, 1.669245, 11.726088], [0.0, 1.669245, 13.461494], [1.445609, 0.834622, 13.957404]]}}, "alignment": "type I, with both carriers lowest in Mo₀.₇₅W₀.₂₅Te₂", "barriers_from_first_into_second_eV": {"electron": 0.028, "hole": 1.04}, "stack": {"principal_strains": [[0.0135, 0.0135], [-0.013, -0.013]], "spacing_A": 3.607, "rigid_binding_meV_per_A2": 18.37, "rise_of_second_sheet_by_the_dipole_eV": -0.149, "before_relaxing": {"symbols": ["Te", "Mo", "Te", "Te", "Mo", "Te", "Te", "Mo", "Te", "Te", "W", "Te", "Te", "Mo", "Te", "Te", "Mo", "Te", "Te", "Mo", "Te", "Te", "W", "Te", "Te", "Mo", "Te", "Te", "Mo", "Te", "Te", "Mo", "Te", "Te", "W", "Te", "N", "Si", "N", "Mo", "N", "Si", "N", "N", "Si", "N", "Mo", "N", "Si", "N", "N", "Si", "N", "Mo", "N", "Si", "N", "N", "Si", "N", "Mo", "N", "Si", "N", "N", "Si", "N", "Mo", "N", "Si", "N", "N", "Si", "N", "Mo", "N", "Si", "N", "N", "Si", "N", "Mo", "N", "Si", "N", "N", "Si", "N", "Mo", "N", "Si", "N", "N", "Si", "N", "Mo", "N", "Si", "N", "N", "Si", "N", "Mo", "N", "Si", "N", "N", "Si", "N", "Mo", "N", "Si", "N", "N", "Si", "N", "Mo", "N", "Si", "N", "N", "Si", "N", "Mo", "N", "Si", "N", "N", "Si", "N", "Mo", "N", "Si", "N", "N", "Si", "N", "Mo", "N", "Si", "N", "N", "Si", "N", "Mo", "N", "Si", "N", "N", "Si", "N", "Mo", "N", "Si", "N", "N", "Si", "N", "Mo", "N", "Si", "N", "N", "Si", "N", "Mo", "N", "Si", "N"], "cell": [[12.438827, 0.0, 0.0], [-6.219412, 10.772341, 0.0], [0.0, 0.0, 27.837053]], "positions": [[2.072669, 7.182375, 7.001864], [6.217888, 10.769696, 8.797324], [2.072669, 7.182375, 10.592785], [5.182845, 8.976951, 7.0], [3.112762, 8.976951, 8.797324], [5.182845, 8.976951, 10.594649], [2.072668, 3.589966, 7.001864], [6.217888, 7.184206, 8.797324], [2.072668, 3.589966, 10.592785], [5.183786, 5.38617, 7.001864], [3.109708, 5.38617, 8.797324], [5.183786, 5.38617, 10.592785], [2.072668, 0.000815, 7.001864], [6.217888, 3.588135, 8.797324], [2.072668, 0.000815, 10.592785], [5.182845, 1.79539, 7.0], [3.112761, 1.79539, 8.797324], [5.182845, 1.79539, 10.594649], [8.292082, 7.180746, 7.001864], [6.217887, 0.002645, 8.797324], [8.292082, 7.180746, 10.592785], [-1.035627, 8.97695, 7.001864], [-3.109705, 8.97695, 8.797324], [-1.035627, 8.97695, 10.592785], [8.292082, 3.591595, 7.001864], [-0.001525, 7.178915, 8.797324], [8.292082, 3.591595, 10.592785], [-1.036568, 5.38617, 7.0], [-3.106652, 5.386171, 8.797324], [-1.036568, 5.38617, 10.594649], [2.072669, 10.771527, 7.001864], [-0.001526, 3.593425, 8.797324], [2.072669, 10.771527, 10.592785], [-1.035628, 1.79539, 7.001864], [9.329121, 1.79539, 8.797324], [-1.035628, 1.79539, 10.592785], [9.148114, 2.62685, 20.837053], [8.493438, 1.114942, 20.341142], [8.493438, 1.114942, 18.605736], [10.130127, 1.303931, 17.358351], [8.493438, 1.114942, 16.110965], [8.493438, 1.114942, 14.375559], [9.148114, 2.62685, 13.879649], [8.820777, 5.461677, 20.837053], [8.166101, 3.949769, 20.341142], [8.166101, 3.949769, 18.605736], [9.802789, 4.138757, 17.358351], [8.166101, 3.949769, 16.110965], [8.166101, 3.949769, 14.375559], [8.820777, 5.461677, 13.879649], [6.529414, 3.760781, 20.837053], [5.874738, 2.248873, 20.341142], [5.874738, 2.248873, 18.605736], [7.511426, 2.437861, 17.358351], [5.874738, 2.248873, 16.110965], [5.874738, 2.248873, 14.375559], [6.529414, 3.760781, 13.879649], [4.238051, 2.059885, 20.837053], [3.583375, 0.547977, 20.341142], [3.583375, 0.547977, 18.605736], [5.220063, 0.736965, 17.358351], [3.583375, 0.547977, 16.110965], [3.583375, 0.547977, 14.375559], [4.238051, 2.059885, 13.879649], [6.202077, 6.595608, 20.837053], [5.547401, 5.0837, 20.341142], [5.547401, 5.0837, 18.605736], [7.184089, 5.272688, 17.358351], [5.547401, 5.0837, 16.110965], [5.547401, 5.0837, 14.375559], [6.202077, 6.595608, 13.879649], [3.910714, 4.894712, 20.837053], [3.256038, 3.382804, 20.341142], [3.256038, 3.382804, 18.605736], [4.892726, 3.571792, 17.358351], [3.256038, 3.382804, 16.110965], [3.256038, 3.382804, 14.375559], [3.910714, 4.894712, 13.879649], [1.619351, 3.193816, 20.837053], [0.964675, 1.681908, 20.341142], [0.964675, 1.681908, 18.605736], [2.601363, 1.870896, 17.358351], [0.964675, 1.681908, 16.110965], [0.964675, 1.681908, 14.375559], [1.619351, 3.193816, 13.879649], [11.766815, 1.49292, 20.837053], [4.892727, 10.753353, 20.341142], [4.892727, 10.753353, 18.605736], [0.31, 0.17, 17.358351], [4.892727, 10.753353, 16.110965], [4.892727, 10.753353, 14.375559], [11.766815, 1.49292, 13.879649], [5.87474, 9.430434, 20.837053], [5.220064, 7.918526, 20.341142], [5.220064, 7.918526, 18.605736], [6.856752, 8.107515, 17.358351], [5.220064, 7.918526, 16.110965], [5.220064, 7.918526, 14.375559], [5.87474, 9.430434, 13.879649], [3.583377, 7.729538, 20.837053], [2.928701, 6.21763, 20.341142], [2.928701, 6.21763, 18.605736], [4.565389, 6.406619, 17.358351], [2.928701, 6.21763, 16.110965], [2.928701, 6.21763, 14.375559], [3.583377, 7.729538, 13.879649], [1.292014, 6.028642, 20.837053], [0.637338, 4.516734, 20.341142], [0.637338, 4.516734, 18.605736], [2.274026, 4.705723, 17.358351], [0.637338, 4.516734, 16.110965], [0.637338, 4.516734, 14.375559], [1.292014, 6.028642, 13.879649], [-0.999349, 4.327746, 20.837053], [10.784802, 2.815838, 20.341142], [10.784802, 2.815838, 18.605736], [-0.017337, 3.004827, 17.358351], [10.784802, 2.815838, 16.110965], [10.784802, 2.815838, 14.375559], [-0.999349, 4.327746, 13.879649], [3.256039, 10.564365, 20.837053], [2.601364, 9.052457, 20.341142], [2.601364, 9.052457, 18.605736], [4.238052, 9.241445, 17.358351], [2.601364, 9.052457, 16.110965], [2.601364, 9.052457, 14.375559], [3.256039, 10.564365, 13.879649], [0.964676, 8.863469, 20.837053], [0.310001, 7.351561, 20.341142], [0.310001, 7.351561, 18.605736], [1.946689, 7.540549, 17.358351], [0.310001, 7.351561, 16.110965], [0.310001, 7.351561, 14.375559], [0.964676, 8.863469, 13.879649], [-1.326687, 7.162573, 20.837053], [-1.981363, 5.650665, 20.341142], [-1.981363, 5.650665, 18.605736], [-0.344674, 5.839653, 17.358351], [-1.981363, 5.650665, 16.110965], [-1.981363, 5.650665, 14.375559], [-1.326687, 7.162573, 13.879649], [6.856751, 0.925954, 20.837053], [-0.017337, 10.186388, 20.341142], [-0.017337, 10.186388, 18.605736], [1.619351, 10.375376, 17.358351], [-0.017337, 10.186388, 16.110965], [-0.017337, 10.186388, 14.375559], [6.856751, 0.925954, 13.879649], [-1.654024, 9.9974, 20.837053], [-2.3087, 8.485492, 20.341142], [-2.3087, 8.485492, 18.605736], [-0.672012, 8.67448, 17.358351], [-2.3087, 8.485492, 16.110965], [-2.3087, 8.485492, 14.375559], [-1.654024, 9.9974, 13.879649], [-3.945387, 8.296504, 20.837053], [7.838764, 6.784596, 20.341142], [7.838764, 6.784596, 18.605736], [-2.963375, 6.973584, 17.358351], [7.838764, 6.784596, 16.110965], [7.838764, 6.784596, 14.375559], [-3.945387, 8.296504, 13.879649], [1.946688, 0.358989, 20.837053], [-4.9274, 9.619422, 20.341142], [-4.9274, 9.619422, 18.605736], [-3.290712, 9.80841, 17.358351], [-4.9274, 9.619422, 16.110965], [-4.9274, 9.619422, 14.375559], [1.946688, 0.358989, 13.879649]]}, "relaxed": {"symbols": ["Te", "Mo", "Te", "Te", "Mo", "Te", "Te", "Mo", "Te", "Te", "W", "Te", "Te", "Mo", "Te", "Te", "Mo", "Te", "Te", "Mo", "Te", "Te", "W", "Te", "Te", "Mo", "Te", "Te", "Mo", "Te", "Te", "Mo", "Te", "Te", "W", "Te", "N", "Si", "N", "Mo", "N", "Si", "N", "N", "Si", "N", "Mo", "N", "Si", "N", "N", "Si", "N", "Mo", "N", "Si", "N", "N", "Si", "N", "Mo", "N", "Si", "N", "N", "Si", "N", "Mo", "N", "Si", "N", "N", "Si", "N", "Mo", "N", "Si", "N", "N", "Si", "N", "Mo", "N", "Si", "N", "N", "Si", "N", "Mo", "N", "Si", "N", "N", "Si", "N", "Mo", "N", "Si", "N", "N", "Si", "N", "Mo", "N", "Si", "N", "N", "Si", "N", "Mo", "N", "Si", "N", "N", "Si", "N", "Mo", "N", "Si", "N", "N", "Si", "N", "Mo", "N", "Si", "N", "N", "Si", "N", "Mo", "N", "Si", "N", "N", "Si", "N", "Mo", "N", "Si", "N", "N", "Si", "N", "Mo", "N", "Si", "N", "N", "Si", "N", "Mo", "N", "Si", "N", "N", "Si", "N", "Mo", "N", "Si", "N", "N", "Si", "N", "Mo", "N", "Si", "N"], "cell": [[12.438827, 0.0, 0.0], [-6.219412, 10.772341, 0.0], [0.0, 0.0, 28.159024]], "positions": [[2.073335, 7.181585, 7.002711], [6.216562, 10.768312, 8.781228], [2.073568, 7.18276, 10.560209], [5.182851, 8.97729, 7.000165], [3.11302, 8.977158, 8.780237], [5.179855, 8.974525, 10.561304], [2.073486, 3.590877, 7.003235], [6.217368, 7.184301, 8.780043], [2.076267, 3.593143, 10.557811], [5.182942, 5.386223, 7.002648], [3.110882, 5.387116, 8.780854], [5.184844, 5.385959, 10.560386], [2.072739, -5.3e-05, 7.003335], [6.21778, 3.587633, 8.77986], [-4.145229, 10.769467, 10.556839], [5.182982, 1.79509, 7.000026], [3.115147, 1.795372, 8.780758], [5.186392, 1.795202, 10.562092], [8.292519, 7.180909, 7.002728], [6.217324, 0.003208, 8.780506], [8.291496, 7.178203, 10.559895], [-1.036279, 8.976921, 7.002757], [-3.109357, 8.975033, 8.780714], [-1.0353, 8.974725, 10.55981], [8.292492, 3.591247, 7.002606], [-0.001657, 7.177961, 8.780149], [8.290893, 3.592784, 10.560443], [-1.036689, 5.386122, 7.0], [-3.106013, 5.38592, 8.780279], [-1.037085, 5.388867, 10.562237], [2.07257, 10.772299, 7.002752], [-0.002023, 3.595562, 8.780705], [8.290284, 0.000519, 10.55989], [-1.036309, 1.795349, 7.003286], [9.327472, 1.796184, 8.780495], [11.399488, 1.797831, 10.557135], [9.147878, 2.626994, 21.157477], [8.492744, 1.115062, 20.648856], [8.492914, 1.114959, 18.917602], [10.129825, 1.303852, 17.662212], [8.493368, 1.114347, 16.40496], [8.493339, 1.113212, 14.673956], [9.149752, 2.623971, 14.165853], [8.821042, 5.46196, 21.158931], [8.166176, 3.950535, 20.648731], [8.165716, 3.950026, 18.917085], [9.802478, 4.138898, 17.660984], [8.166053, 3.950063, 16.402795], [8.166379, 3.949027, 14.670535], [8.821982, 5.461488, 14.161628], [6.529583, 3.761118, 21.158833], [5.874717, 2.249173, 20.649263], [5.87513, 2.249029, 18.917866], [7.511394, 2.438006, 17.660489], [5.874771, 2.24883, 16.403901], [5.873204, 2.249075, 14.672223], [6.528564, 3.760449, 14.16113], [4.237878, 2.060386, 21.158844], [3.583324, 0.548524, 20.649233], [3.583791, 0.548204, 18.918171], [5.220556, 0.737011, 17.661403], [3.583599, 0.548298, 16.407711], [3.582205, 0.549603, 14.677952], [4.23453, 2.061001, 14.168531], [6.202138, 6.595912, 21.158804], [5.547859, 5.083955, 20.648787], [5.547589, 5.083912, 18.917095], [7.184051, 5.272683, 17.659767], [5.547551, 5.083797, 16.40286], [5.547254, 5.084133, 14.670639], [6.203184, 6.597078, 14.16237], [3.910912, 4.895338, 21.15797], [3.256008, 3.383341, 20.64902], [3.256702, 3.383286, 18.917915], [4.893058, 3.571969, 17.660777], [3.255333, 3.383374, 16.406687], [3.253473, 3.383328, 14.676309], [3.908473, 4.894405, 14.164717], [1.619629, 3.193713, 21.158844], [0.964715, 1.681606, 20.64966], [0.965092, 1.682052, 18.918814], [2.601706, 1.871211, 17.662911], [0.964897, 1.682058, 16.410019], [0.963759, 1.681099, 14.681211], [1.61651, 3.191617, 14.172394], [-0.672049, 1.492911, 21.159024], [4.892538, 10.753552, 20.649592], [4.89245, 10.753264, 18.918447], [0.310068, 0.169797, 17.663259], [4.892659, 10.753101, 16.407994], [4.893879, 10.752398, 14.678327], [-0.670489, 1.490861, 14.17364], [5.874531, 9.430322, 21.158588], [5.219755, 7.918453, 20.648852], [5.219996, 7.91803, 18.9176], [6.856781, 8.107069, 17.661283], [5.220057, 7.91834, 16.404845], [5.221062, 7.918799, 14.673707], [5.877511, 9.431787, 14.170548], [3.583, 7.729983, 21.158107], [2.928598, 6.217928, 20.649032], [2.928765, 6.218076, 18.917769], [4.565327, 6.406481, 17.660564], [2.928306, 6.218038, 16.404483], [2.927809, 6.217367, 14.673126], [3.584017, 7.729111, 14.163718], [1.292149, 6.028373, 21.158443], [0.637356, 4.516178, 20.649333], [0.637397, 4.517146, 18.918175], [2.274045, 4.706123, 17.661849], [0.637047, 4.516352, 16.407023], [0.636068, 4.515138, 14.677006], [1.290649, 6.026133, 14.165126], [-0.999351, 4.327714, 21.158971], [10.784889, 2.81597, 20.649281], [10.78452, 2.816045, 18.918231], [-0.017491, 3.004915, 17.663002], [10.784542, 2.815368, 16.407215], [10.785181, 2.813559, 14.677161], [-0.999502, 4.324318, 14.168145], [3.255753, 10.56483, 21.158852], [2.601005, 9.05316, 20.648903], [2.601025, 9.052703, 18.9175], [4.237845, 9.241158, 17.661666], [2.600947, 9.052689, 16.404391], [2.601811, 9.051939, 14.673004], [3.258738, 10.563434, 14.166791], [0.964549, 8.863414, 21.158818], [0.310609, 7.351527, 20.649141], [0.310007, 7.351422, 18.917699], [1.946702, 7.540675, 17.661043], [0.31041, 7.351661, 16.404299], [0.310384, 7.351198, 14.673032], [0.964622, 8.863677, 14.162135], [-1.326334, 7.162747, 21.158746], [-1.981184, 5.650857, 20.649092], [-1.981738, 5.6507, 18.917686], [-0.344775, 5.839764, 17.661335], [-1.981052, 5.650601, 16.404219], [-1.980475, 5.649949, 14.672674], [-1.326646, 7.163055, 14.163638], [6.856365, 0.925772, 21.158725], [-0.017311, 10.18598, 20.648694], [-0.017042, 10.186098, 18.917368], [1.619294, 10.375275, 17.660929], [-0.016962, 10.185739, 16.404272], [-0.018107, 10.18693, 14.672932], [6.856241, 0.926011, 14.163393], [-1.654157, 9.997692, 21.157945], [-2.308503, 8.485473, 20.649199], [-2.308481, 8.485031, 18.91772], [-0.671766, 8.674307, 17.661087], [-2.308195, 8.485611, 16.405311], [-2.307641, 8.486954, 14.674512], [-1.655944, 10.000366, 14.166568], [-3.945199, 8.296575, 21.157987], [7.838842, 6.784661, 20.648826], [7.838618, 6.784036, 18.917134], [-2.963427, 6.97343, 17.660687], [7.838865, 6.784553, 16.403154], [7.840449, 6.78586, 14.670862], [-3.94367, 8.299933, 14.166593], [1.94673, 0.358773, 21.158748], [-4.927469, 9.619474, 20.649213], [-4.92728, 9.619061, 18.918158], [-3.290333, 9.808279, 17.662329], [-4.926884, 9.619423, 16.407922], [-4.926015, 9.620629, 14.678057], [1.945908, 0.360814, 14.17431]]}}, "notes_on_the_results": {"warnings": ["One barrier is too near zero for this method to settle the type of alignment."]}, "run_times": ["r²SCAN+rVV10 relaxation of a free sheet in VASP, on 5×5 k-points (12 atoms): 1,678 s on 16 vCPUs (AMD EPYC).", "r²SCAN and HSE06 bands of a free sheet in VASP, on 6×6 k-points (12 atoms): 240 s on 60 vCPUs (AMD EPYC).", "r²SCAN bands of a free sheet with spin–orbit coupling in VASP, on 6×6 k-points (12 atoms): 184 s on 60 vCPUs (Intel Xeon).", "r²SCAN+rVV10 relaxation of a free sheet in VASP, on 11×11 k-points (7 atoms): 274 s on 16 vCPUs (AMD EPYC).", "r²SCAN and HSE06 bands of a free sheet in VASP, on 18×18 k-points (7 atoms): 652 s on 16 vCPUs (AMD EPYC).", "r²SCAN bands of a free sheet with spin–orbit coupling in VASP, on 36×36 k-points (7 atoms): 865 s on 16 vCPUs (AMD EPYC).", "r²SCAN+rVV10 search for the stack's spacing in VASP, on 2×2 k-points (169 atoms): 5,049 s on 60 vCPUs (Intel Xeon).", "r²SCAN+rVV10 relaxation of the stack in VASP, on 2×2 k-points, 2 runs (169 atoms): 3,346 to 4,207 s each on 60 vCPUs (AMD EPYC, Intel Xeon).", "r²SCAN+rVV10 energy and dipole of the stack in VASP, on 2×2 k-points (169 atoms): 2,314 s on 60 vCPUs (AMD EPYC).", "r²SCAN+rVV10 energy and dipole of the stack's lower sheet in VASP, on 2×2 k-points (36 atoms): 602 s on 60 vCPUs (AMD EPYC).", "r²SCAN+rVV10 energy and dipole of the stack's upper sheet in VASP, on 2×2 k-points (133 atoms): 1,391 s on 60 vCPUs (AMD EPYC)."]}